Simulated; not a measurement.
{"formula": "SrCd2Br6·8H2O", "space_group": "P2_12_12", "property": "spin–orbit splittings at the band edges", "method": {"name": "r²SCAN with spin–orbit coupling", "program": "dft", "known_error": "In our tests on 11 semiconductors with no atom heavier than tellurium, r²SCAN's split-off energies were typically 5% under the measured ones (in Carrier and Wei, arXiv:cond-mat/0403409), while its gaps are usually too narrow, and its spin splittings have had only one test against measurement (Sakano et al., arXiv:1205.3005)."}, "notes": ["The bands, and so the gap, were made self-consistent with spin–orbit coupling, with no atom moved.", "Coordinates of k are in the reciprocal axes of the conventional cell.", "The remaining notes are on the crystal's structure and ground state.", "The gap in r²SCAN+rVV10 is typically 20 to 30% too narrow, by our tests."], "structure": {"cell": {"a": 4.09, "b": 24.38, "c": 8.687}, "sites": [["Sr", "2a", 0, 0, 0.1904], ["Cd", "4c", -0.0163, 0.6967, 0.3562], ["O", "2a", 0, 0, 0.484], ["O", "2b", 0, 0.5, 0.01], ["O", "4c", -0.0039, 0.4387, 0.7048], ["O", "4c", 0.0129, 0.0887, 1.0159], ["O", "4c", 0.0016, 0.649, 0.8825], ["H", "4c", 0.0983, 0.973, 0.5524], ["H", "4c", -0.0328, 0.4357, 0.5939], ["H", "4c", 0.0213, 0.9102, 0.9052], ["H", "4c", -0.0011, 0.4007, 0.7445], ["H", "4c", 0.2037, 0.3609, 0.933], ["H", "4c", -0.0194, 0.4689, 0.08], ["H", "4c", 0.0053, 0.6887, 0.8699], ["H", "4c", 0.1932, 0.115, 1.037], ["Br", "4c", -0.032, 0.5854, 0.3089], ["Br", "4c", -0.0192, 0.8124, 0.4215], ["Br", "4c", -0.0143, 0.7848, 0.847]], "relaxed_in": "r²SCAN+rVV10", "starting_structure": "a measured one from the Crystallography Open Database"}, "values": {"r²SCAN_gap_without_the_coupling_eV": 3.73, "r²SCAN_gap_with_the_coupling_eV": 3.64, "valence_top_at": "zone-boundary point k = (0, 0, 0.5)", "conduction_bottom_at": "Γ", "valence_spin_splitting_meV": 0, "valence_spin_splitting_coefficient_α_eV_Å": 0.05, "conduction_spin_splitting_meV": 0, "conduction_spin_splitting_coefficient_α_eV_Å": "under 0.05"}, "ground_state": {"method": "r²SCAN+rVV10", "program": "dft", "energy_above_hull_meV_per_atom": 0, "magnetic_order": "none"}, "notes_on_the_results": {"notes": ["Without the coupling, the valence edge at the zone-boundary point k = (0, 0, 0.5) has three levels within 51 meV. With it, the second pair of levels there lies 31 meV lower than the first, and the third 97 meV lower. The closest fit to one threefold level has a split-off energy of 69 meV. That doesn't count as a value, since without the coupling another level lies only 64 meV beyond them, and may be among those pairs.", "Without the coupling, the conduction edge isn't a threefold level that lies clear of the other bands, so it gets no split-off energy.", "Spins at the valence edge: the band's two branches lie within 1 meV of each other. Near the zone-boundary point k = (0, 0, 0.5) they part by 2αk, with a linear coefficient α of 0.05 eV Å along [0 1 0], under 0.05 along [0 0 1], and next to nothing at right angles to both. The spins keep mostly to one axis, along [0 1 0]. Their component along it makes up 97% of their squared length, with each direction of k weighted by its splitting squared. But the spin–orbit field that splits the branches keeps less to one axis than the spins do, since they follow it more fully along some axes than along others. The field's share, which is the largest α² over the sum of α² along α's three principal axes, is 64%, and counts as the overall share. Rashba's pattern makes up 0% of the spins' squared length, with the same weights.", "Spins at the conduction edge: the band's two branches lie within 1 meV of each other. Near Γ they have no splitting that is linear in k, or one with a coefficient under 0.05 eV Å."]}, "run_times": {"this_property": ["r²SCAN single point, 2 runs (66 atoms): 17 s (18 k-points) and 40 s (56 k-points) on 16 vCPUs (AMD EPYC).", "r²SCAN single point with band energies, 2 runs (66 atoms, 18 k-points): 44 s (bands at 16 k-points) and 53 s (bands at 37 k-points) on 16 vCPUs (AMD EPYC).", "r²SCAN+SOC single point with band energies (66 atoms, 18 k-points, with a search for the band edges over many further k-points): 6.9 min on 16 vCPUs (AMD EPYC).", "Together these used 2.5 vCPU-hours."]}}